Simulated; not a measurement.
{"material": "C2/c Cu₆Sn₅(001) on Pnma Ni₂Ge(100)", "family": "joints between two conductors", "design": {"substrate": "Ni2Ge", "film": "Cu6Sn5", "fit": 1}, "method": "One abrupt interface between two stoichiometric slabs in vacuum, at 0 K, with the film strained to the substrate. Indices are on the axes of each space group's standard setting. Each crystal was relaxed beforehand in r²SCAN+rVV10 in VASP. The learned potential PET-MAD ranked its faces and endings, and with D3 chose the arrangement, and but for magnetic metals and some other magnets set the film's thinning and inner displacements and each slab's far face, which DFT holds as they are. r²SCAN+rVV10 in our DFT code (PAW, 480 eV, dipole correction) relaxed up to 6 Å on each side of the interface, and the same atoms of each slab alone, for up to three pairs of endings. The values are those of the pair with the highest work of separation less the cost of its two cuts, which is the potential's less what the bare slabs gain in DFT.", "check_against_measurements": {"summary": "The works were compared with published values for 30 pairs. The 6 pairs of solid elements, whose values rest on estimated surface energies, were 0.27 J/m² off (root mean square), but the 24 of a metal on a carbide, nitride or boride, mostly measured as liquid drops and then raised by 28% (the median by which the solid metals' calculated surface energies exceed their liquids' measured surface tensions), were 1.3 J/m² too high on average, and their differences hardly beat predicting none (1.15 against 1.26 J/m²). The work functions of 41 faces, nearly all of elements, were 0.31 eV off, and 0.11 eV too low on average. Works between other compounds, and the distance, are unchecked. About a fifth of the library was added after this comparison: most of its magnets, ordered alloys and semimetals, every crystal of over 24 atoms, and those with Pr, Nd or a noble gas.", "properties": {"work of separation": {"bar": "missed, with an error in a change of 1.18 J/m², against a bar of 0.45 and 1.44 for predicting no change", "least_change_taken_as_resolved": "1.45 J/m²"}, "contact potential": {"bar": "missed, with an error in a change of 0.41 eV, against a bar of 0.30 and 0.82 for predicting no change", "least_change_taken_as_resolved": "0.45 eV"}}}, "warnings": ["Nothing tests how far the two crystals would react in time, or whether this interface could be grown. Other faces, endings or oxygen contents can give very different values."], "caution": "Some of these results are doubtful; see the notes after them.", "substrate": {"formula": "Ni2Ge", "space_group": "Pnma", "lattice_lengths_A": [5.055, 3.787, 7.165], "face": "(100)", "cells_in_the_ending": 1, "outer_planes_before_relaxing": "Ni, NiGe at 0.7 Å, NiGe at 1.3 Å, Ni at 2.1 Å", "on_the_relaxed_bare_face": "each element's outermost atom lies at a depth of 0.0 Å for Ni and 0.4 Å for Ge", "bare_work_function_eV": 4.85}, "film": {"formula": "Cu6Sn5", "space_group": "C2/c", "lattice_lengths_A": [10.944, 7.237, 9.824], "face": "(001)", "cells_in_the_ending": 1, "outer_planes_before_relaxing": "Cu, Sn at 0.3 Å, Cu at 0.9 Å, CuSn at 1.4 Å", "on_the_relaxed_bare_face": "each element's outermost atom lies at a depth of 0.0 Å for Sn and 0.1 Å for Cu", "note": "The lattice lengths are the unstrained crystal's, and the bare levels the strained film's.", "bare_work_function_eV": 4.5}, "fit": "2 cells of Cu₆Sn₅(001) on 3 of Ni₂Ge(100), with [010] along [001], in 81.4 Å² and 156 atoms; the film is strained by +3.8% and −1.0% in the plane and −1.0% along its normal", "values": {"work_of_separation_J_per_m2": 2.36, "shortest_distance_across_A": 2.38, "contact_potential_eV": -0.35}, "standard_errors": {}, "definitions": {"work_of_separation_J_per_m2": "The energy to part the interface into two relaxed slabs, with the film still strained.", "shortest_distance_across_A": "The shortest distance between an atom of the substrate and one of the film.", "contact_potential_eV": "The film's work function less the substrate's, on the bare faces that join."}, "search": ["the learned potential PET-MAD, with D3's dispersion, relaxed 48 placings of 3 pairs of endings, and has a work of separation of 2.50 J/m² for this one", "Ni₂Ge ends, before relaxing and in one cell of its face, in Ni, NiGe at 0.7 Å, NiGe at 1.3 Å, Ni at 2.1 Å", "Cu₆Sn₅ ends, before relaxing and in one cell of its face, in Cu, Sn at 0.3 Å, Cu at 0.9 Å, CuSn at 1.4 Å"], "other_endings": ["in the same DFT with Cu₆Sn₅ ending in Cu, CuSn at 0.9 Å, Sn at 1.3 Å, Cu at 2.1 Å, which ranks 0.17 J/m² behind: contact potential −0.27 eV and work of separation 2.20 J/m², with a bare work function of 4.58 eV for Cu₆Sn₅ and Sn–Ni nearest across (its joined cell's furthest atom, of Cu, moved 2.29 Å; less sure, for a rearranged joined cell and a rearranged bare slab)", "in the same DFT with Cu₆Sn₅ ending in CuSn, Sn at 0.6 Å, Cu at 1.3 Å, Sn at 1.7 Å, which ranks 0.32 J/m² behind: contact potential −0.34 eV and work of separation 2.04 J/m², with a bare work function of 4.51 eV for Cu₆Sn₅ and Cu–Ge nearest across (its joined cell's furthest atom, of Sn, moved 0.68 Å)"], "bonding": "shortest distance across 2.38 Å (Cu–Ge, the film's atom first); contacts within 1.17 times their covalent radii and 0.7 Å of both atoms' shortest: Cu–Ge 8.6 per nm² at 2.38–2.88 Å, Cu–Ni 14.7 per nm² at 2.41–2.72 Å, Sn–Ni 11.1 per nm² at 2.44–2.89 Å, Sn–Ge 1.2 per nm² at 2.99 Å", "structure": {"cell_A": [[0.0, 7.165, 0.0], [-11.36, 0.0, 0.0], [0.0, 0.0, 40.32]], "symbols": "Ni Ni Ge Ge Ni Ni Ni Ni Ge Ge Ni Ni Ni Ni Ge Ge Ni Ni Ni Ni Ge Ge Ni Ni Ni Ni Ge Ge Ni Ni Ni Ni Ge Ge Ni Ni Ni Ni Ge Ge Ni Ni Ni Ni Ge Ge Ni Ni Ni Ni Ge Ge Ni Ni Ni Ni Ge Ge Ni Ni Ni Ni Ge Ge Ni Ni Ni Ni Ge Ge Ni Ni Ni Ni Ge Ge Ni Ni Ni Ni Ge Ge Ni Ni Ni Ni Ge Ge Ni Ni Sn Cu Sn Cu Sn Cu Cu Sn Cu Sn Cu Sn Cu Sn Cu Sn Cu Cu Sn Cu Sn Cu Sn Cu Sn Cu Sn Cu Cu Sn Cu Sn Cu Sn Cu Sn Cu Sn Cu Cu Sn Cu Sn Cu Sn Cu Sn Cu Sn Cu Cu Sn Cu Sn Cu Sn Cu Sn Cu Sn Cu Cu Sn Cu Sn Cu", "substrate_atoms": 90, "positions_from_the_learned_potential_A": [[-6.63, 4.96, 7.13], [-6.62, 0.34, 7.81], [-6.62, 2.66, 7.6], [-4.73, 6.24, 7.59], [-4.73, 3.95, 8.34], [-4.73, 1.53, 8.92], [-6.62, 5.56, 9.47], [-6.63, 3.07, 10.01], [-6.62, 0.72, 10.18], [-4.73, 4.36, 10.62], [-4.73, 6.69, 10.84], [-4.73, 2.03, 11.47], [-6.63, 5.1, 11.94], [-6.63, 0.43, 12.55], [-6.63, 2.77, 12.74], [-4.73, 6.35, 13.14], [-4.73, 4.01, 13.34], [-4.75, 1.52, 13.96], [-6.63, 5.61, 14.41], [-6.65, 3.11, 15.04], [-6.64, 0.77, 15.24], [-4.74, 4.33, 15.64], [-4.74, 6.68, 15.81], [-4.79, 1.99, 16.46], [-6.64, 5.14, 16.91], [-6.62, 0.42, 17.54], [-6.59, 2.65, 18.16], [-4.8, 6.34, 18.19], [-4.74, 4.0, 18.0], [-4.6, 1.52, 19.04], [-2.84, 4.96, 7.13], [-2.84, 0.34, 7.81], [-2.84, 2.66, 7.6], [-0.94, 6.24, 7.59], [-0.94, 3.95, 8.34], [-0.94, 1.53, 8.92], [-2.84, 5.56, 9.47], [-2.84, 3.07, 10.01], [-2.84, 0.72, 10.18], [-0.94, 4.36, 10.62], [-0.94, 6.69, 10.84], [-0.95, 2.03, 11.47], [-2.84, 5.1, 11.94], [-2.84, 0.43, 12.55], [-2.84, 2.77, 12.74], [-0.95, 6.35, 13.14], [-0.95, 4.01, 13.34], [-0.92, 1.51, 13.98], [-2.84, 5.58, 14.42], [-2.83, 3.09, 15.1], [-2.84, 0.75, 15.15], [-0.92, 4.32, 15.7], [-0.95, 6.69, 15.85], [-0.86, 2.04, 16.51], [-2.78, 5.12, 16.93], [-2.9, 0.44, 17.4], [-2.82, 2.76, 17.85], [-1.01, 6.31, 18.19], [-0.92, 4.0, 18.45], [-1.14, 1.44, 18.94], [-10.41, 4.96, 7.13], [-10.41, 0.34, 7.81], [-10.41, 2.66, 7.6], [-8.52, 6.24, 7.59], [-8.52, 3.95, 8.34], [-8.52, 1.53, 8.92], [-10.41, 5.56, 9.47], [-10.41, 3.07, 10.01], [-10.41, 0.72, 10.18], [-8.52, 4.36, 10.62], [-8.52, 6.69, 10.84], [-8.52, 2.03, 11.47], [-10.41, 5.1, 11.94], [-10.41, 0.43, 12.55], [-10.41, 2.77, 12.74], [-8.52, 6.35, 13.14], [-8.52, 4.01, 13.34], [-8.54, 1.5, 13.98], [-10.41, 5.61, 14.44], [-10.39, 3.1, 15.06], [-10.4, 0.77, 15.32], [-8.53, 4.29, 15.74], [-8.52, 6.66, 15.85], [-8.52, 1.97, 16.55], [-10.43, 5.08, 16.98], [-10.39, 0.36, 17.65], [-10.41, 2.66, 18.16], [-8.42, 6.24, 18.22], [-8.47, 3.9, 18.23], [-8.45, 1.33, 19.1], [-10.86, 0.37, 33.19], [-3.86, 1.74, 32.74], [-8.31, 2.89, 32.84], [-1.44, 1.76, 31.98], [-6.1, 0.7, 31.84], [-10.37, 1.97, 31.06], [-3.44, 0.58, 30.57], [-9.07, 6.8, 30.64], [-7.9, 1.96, 30.2], [-6.53, 4.17, 29.65], [-5.42, 1.74, 29.32], [-10.07, 2.92, 28.51], [-3.06, 1.74, 28.28], [-7.47, 0.58, 28.0], [-0.7, 1.71, 27.23], [-5.24, 2.85, 26.9], [-9.59, 1.57, 26.32], [-8.36, 6.49, 25.87], [-8.37, 3.89, 25.87], [-7.14, 1.57, 25.43], [-5.79, 6.46, 24.82], [-4.7, 1.7, 24.38], [-9.22, 0.59, 23.77], [-2.32, 1.78, 23.51], [-6.76, 2.95, 23.14], [-11.26, 1.84, 22.56], [-4.46, 0.68, 21.75], [-8.81, 2.0, 21.6], [-7.8, 4.17, 20.79], [-7.52, 6.78, 21.08], [-6.51, 1.97, 20.62], [-10.58, 0.51, 20.36], [-2.98, 6.72, 19.66], [-5.18, 3.95, 33.19], [-9.54, 5.32, 32.74], [-2.63, 6.47, 32.84], [-7.12, 5.35, 31.98], [-0.42, 4.28, 31.84], [-4.69, 5.56, 31.06], [-9.12, 4.16, 30.57], [-3.39, 3.22, 30.64], [-2.22, 5.54, 30.2], [-0.85, 0.59, 29.65], [-11.1, 5.32, 29.32], [-4.39, 6.51, 28.51], [-8.74, 5.32, 28.28], [-1.79, 4.17, 28.0], [-6.38, 5.3, 27.23], [-10.92, 6.44, 26.9], [-3.91, 5.15, 26.32], [-2.68, 2.91, 25.87], [-2.69, 0.31, 25.87], [-1.46, 5.15, 25.43], [-0.11, 2.91, 24.89], [-10.31, 5.31, 24.51], [-3.66, 4.16, 23.84], [-8.0, 5.34, 23.43], [-0.97, 6.49, 23.3], [-5.66, 5.39, 22.43], [-10.2, 4.26, 22.06], [-3.07, 5.48, 21.76], [-1.78, 0.69, 21.33], [-1.72, 3.2, 20.86], [-0.85, 5.6, 20.67], [-4.79, 3.96, 20.44], [-10.14, 5.07, 19.55]], "relaxed_positions_A": [[-6.63, 4.96, 7.13], [-6.62, 0.34, 7.81], [-6.62, 2.66, 7.6], [-4.73, 6.24, 7.59], [-4.73, 3.95, 8.34], [-4.73, 1.53, 8.92], [-6.62, 5.56, 9.47], [-6.63, 3.07, 10.01], [-6.62, 0.72, 10.18], [-4.73, 4.36, 10.62], [-4.73, 6.69, 10.84], [-4.73, 2.03, 11.47], [-6.63, 5.1, 11.94], [-6.63, 0.43, 12.55], [-6.63, 2.77, 12.74], [-4.73, 6.35, 13.14], [-4.73, 4.01, 13.34], [-4.75, 1.49, 13.99], [-6.63, 5.67, 14.44], [-6.65, 3.15, 15.03], [-6.65, 0.81, 15.3], [-4.74, 4.36, 15.66], [-4.74, 6.7, 15.85], [-4.79, 2.06, 16.48], [-6.64, 5.11, 16.94], [-6.61, 0.44, 17.59], [-6.6, 2.69, 18.17], [-4.78, 6.35, 18.21], [-4.73, 4.03, 18.06], [-4.61, 1.52, 19.05], [-2.84, 4.96, 7.13], [-2.84, 0.34, 7.81], [-2.84, 2.66, 7.6], [-0.94, 6.24, 7.59], [-0.94, 3.95, 8.34], [-0.94, 1.53, 8.92], [-2.84, 5.56, 9.47], [-2.84, 3.07, 10.01], [-2.84, 0.72, 10.18], [-0.94, 4.36, 10.62], [-0.94, 6.69, 10.84], [-0.95, 2.03, 11.47], [-2.84, 5.1, 11.94], [-2.84, 0.43, 12.55], [-2.84, 2.77, 12.74], [-0.95, 6.35, 13.14], [-0.95, 4.01, 13.34], [-0.91, 1.48, 14.02], [-2.84, 5.64, 14.45], [-2.83, 3.13, 15.07], [-2.84, 0.79, 15.19], [-0.92, 4.36, 15.68], [-0.95, 6.73, 15.9], [-0.86, 2.13, 16.54], [-2.77, 5.1, 16.96], [-2.9, 0.46, 17.44], [-2.81, 2.78, 17.89], [-1.03, 6.31, 18.22], [-0.91, 4.0, 18.52], [-1.14, 1.44, 18.98], [-10.41, 4.96, 7.13], [-10.41, 0.34, 7.81], [-10.41, 2.66, 7.6], [-8.52, 6.24, 7.59], [-8.52, 3.95, 8.34], [-8.52, 1.53, 8.92], [-10.41, 5.56, 9.47], [-10.41, 3.07, 10.01], [-10.41, 0.72, 10.18], [-8.52, 4.36, 10.62], [-8.52, 6.69, 10.84], [-8.52, 2.03, 11.47], [-10.41, 5.1, 11.94], [-10.41, 0.43, 12.55], [-10.41, 2.77, 12.74], [-8.52, 6.35, 13.14], [-8.52, 4.01, 13.34], [-8.54, 1.47, 14.01], [-10.42, 5.68, 14.47], [-10.39, 3.14, 15.04], [-10.39, 0.81, 15.39], [-8.53, 4.32, 15.74], [-8.52, 6.68, 15.92], [-8.52, 2.04, 16.56], [-10.44, 5.03, 17.0], [-10.38, 0.33, 17.72], [-10.42, 2.65, 18.18], [-8.39, 6.25, 18.27], [-8.5, 3.92, 18.28], [-8.44, 1.36, 19.11], [-10.82, 0.38, 33.25], [-3.82, 1.75, 32.81], [-8.27, 2.91, 32.91], [-1.4, 1.78, 32.05], [-6.06, 0.72, 31.91], [-10.33, 1.99, 31.12], [-3.4, 0.6, 30.64], [-9.03, 6.82, 30.7], [-7.86, 1.98, 30.26], [-6.49, 4.19, 29.72], [-5.38, 1.76, 29.39], [-10.03, 2.94, 28.58], [-3.02, 1.76, 28.34], [-7.43, 0.6, 28.06], [-0.66, 1.73, 27.3], [-5.2, 2.87, 26.96], [-9.55, 1.58, 26.38], [-8.32, 6.51, 25.94], [-8.32, 3.91, 25.94], [-7.1, 1.58, 25.5], [-5.76, 6.48, 24.88], [-4.7, 1.74, 24.46], [-9.24, 0.61, 23.85], [-2.33, 1.78, 23.57], [-6.78, 2.97, 23.17], [-11.27, 1.84, 22.61], [-4.45, 0.68, 21.82], [-8.79, 1.95, 21.65], [-7.84, 4.11, 20.75], [-7.54, 6.73, 21.1], [-6.51, 1.93, 20.65], [-10.57, 0.51, 20.4], [-2.98, 6.76, 19.71], [-5.14, 3.97, 33.25], [-9.5, 5.34, 32.81], [-2.59, 6.49, 32.91], [-7.08, 5.36, 32.05], [-0.38, 4.3, 31.91], [-4.65, 5.58, 31.12], [-9.08, 4.18, 30.64], [-3.35, 3.24, 30.7], [-2.18, 5.56, 30.26], [-0.81, 0.61, 29.72], [-11.06, 5.34, 29.39], [-4.35, 6.52, 28.58], [-8.7, 5.34, 28.34], [-1.75, 4.19, 28.06], [-6.34, 5.32, 27.3], [-10.88, 6.46, 26.96], [-3.87, 5.17, 26.38], [-2.64, 2.92, 25.94], [-2.64, 0.33, 25.94], [-1.41, 5.17, 25.5], [-0.09, 2.9, 24.96], [-10.31, 5.31, 24.57], [-3.64, 4.18, 23.92], [-8.0, 5.36, 23.53], [-0.97, 6.51, 23.36], [-5.66, 5.41, 22.47], [-10.17, 4.25, 22.11], [-3.07, 5.46, 21.81], [-1.78, 0.7, 21.39], [-1.73, 3.2, 20.92], [-0.86, 5.61, 20.72], [-4.79, 3.93, 20.5], [-10.16, 5.09, 19.57]], "largest_force_eV_per_A": 0.031}, "notes_on_the_results": {"warnings": ["The joined cell has rearranged, moving an atom of Cu in Cu₆Sn₅ by 2.4 Å, and another search could end elsewhere."]}, "run_times": ["structure search with the learned potential PET-MAD and D3 (156 atoms): 261 s on 16 vCPUs (Intel Xeon).", "r²SCAN+rVV10 relaxation of a slab in our DFT code, 7 runs (66 to 156 atoms): 104 to 1,120 s each on 16 vCPUs (Intel Xeon).", "r²SCAN+rVV10 single point of a slab in our DFT code, 3 runs (156 atoms): 409 to 565 s each on 60 vCPUs (AMD EPYC, Intel Xeon).", "r²SCAN+rVV10 single point of a slab in our DFT code, 4 runs (66 to 90 atoms): 170 to 263 s each on 16 vCPUs (Intel Xeon)."]}